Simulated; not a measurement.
{"formula": "RbAgBiCl6", "space_group": "C2", "property": "altermagnetism and spin splitting", "method": {"name": "r²SCAN+rVV10", "program": "dft", "known_error": "Its classing of a given order agreed with a second analysis for all 137 antiferromagnets in our tests, so it is as sure as the calculated order and structure."}, "notes": ["These values belong to the calculated collinear order, which may well not be the real one, and another order would have others.", "The values leave out spin–orbit coupling.", "The remaining notes are on the crystal's structure and ground state.", "Without a U, the gap in r²SCAN+rVV10 of a compound with moments on an open d shell can be several times too narrow.", "r²SCAN+rVV10 can choose the wrong magnetic order, or give one to a crystal that really has none."], "caution": "The crystal's structure or ground state is in some doubt; see the notes after the results.", "values": {"is_altermagnet": false, "largest_spin_moment_within_a_sphere_μB": 0.4}, "structure": {"cell": {"a": 7.15, "b": 11.685, "c": 6.902, "beta": 93.79}, "sites": [["Rb", "2a", 0, 0, 0], ["Ag", "2b", 0, 0.3215, 0.5], ["Bi", "2b", 0, 0.6617, 0.5], ["Cl", "4c", 0.1187, 0.4707, 0.7277], ["Cl", "4c", 0.1781, 0.7988, 0.7471], ["Cl", "4c", 0.1781, 0.1742, 0.696]], "relaxed_in": "r²SCAN+rVV10", "starting_structure": "a calculated one from the Alexandria database"}, "ground_state": {"method": "r²SCAN+rVV10", "program": "dft", "energy_above_hull_meV_per_atom": 66, "magnetic_order": "antiferromagnetic", "kind_of_order_is_decided_in_this_method": false}, "notes_on_the_results": {"notes": ["In the calculated order, spins are opposed in all of the Ag–Ag pairs at 6.85 Å and in all at 6.90 Å. The real crystal's pattern can be another.", "It isn't an altermagnet, since a translation takes one spin's atoms to the other's, which makes the two spins' bands the same at every k-point. None of the orders that were searched is one.", "The remaining notes are on the crystal's structure and ground state.", "The magnetic order is undecided, since the lowest states are too close to rank with confidence.", "The gap depends on the order: in r²SCAN+rVV10 and on the same k-points, another state, with a net moment of 1.0 μB per formula unit, has a gap that is 0.11 eV narrower."]}}